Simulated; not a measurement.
{"formula": "Rb2KInF6", "space_group": "Fm-3m", "property": "band gap under pressure", "method": {"name": "r²SCAN, from cells of slightly less and more volume with the shape and atoms relaxed, at 0 K", "program": "dft", "known_error": "In our tests of r²SCAN on nine mostly stiff crystals without moments, the gap's dE/d ln V was on average 1.0 eV from the measured one and its dE/dP 7 meV per GPa, though a soft crystal's error per GPa can be many times that."}, "notes": ["The remaining notes are on the crystal's structure and ground state.", "A real form can lie above another if it is made at high pressure or temperature. DFT can also misrank two forms, as r²SCAN puts rutile above anatase, and hcp Co above bcc.", "The gap of a halide in r²SCAN is typically 25 to 35% too narrow, by our tests."], "values": {"gap_slope_with_pressure_meV_per_GPa": 71.3, "gap_slope_with_log_volume_eV": -2.75, "least_direct_gap_slope_with_log_volume_eV": -4.5, "hydrostatic_bulk_modulus_GPa": 38.7}, "structure": {"cell": {"a": 9.121}, "sites": [["Rb", "8c", 0.25, 0.25, 0.25], ["K", "4a", 0, 0, 0], ["In", "4b", 0.5, 0.5, 0.5], ["F", "24e", 0.2729, 0, 0]], "relaxed_in": "r²SCAN", "starting_structure": "a measured one from the Crystallography Open Database"}, "ground_state": {"method": "r²SCAN", "program": "dft", "energy_above_hull_meV_per_atom": 15, "band_gap_eV": 6.27, "magnetic_order": "none"}, "notes_on_the_results": {"notes": ["With 2% less and more volume (steps of 0.02 in ln V), and the shape and atoms relaxed, the pressure changes by +0.82 and −0.73 GPa, which is a bulk modulus of 38.7 GPa.", "The r²SCAN gap changes by +55 meV when squeezed and by −55 meV when stretched, so dE/d ln V is −2.75 eV and dE/dP is 71.3 meV per GPa.", "The least direct gap changes by +92 meV when squeezed and by −88 meV when stretched, so its dE/d ln V is −4.50 eV and its dE/dP is 116.3 meV per GPa.", "The remaining notes are on the crystal's structure and ground state.", "The crystal lies 15 meV per atom above another structure of this formula, a measured one (COD 1529484) in space group P2_1/c."]}, "run_times": {"this_property": ["r²SCAN relaxation in a fixed cell, 3 runs (10 atoms, 6×6×6 k-mesh): from 14 s to 19 s (both of those: 3 steps) on 4 vCPUs (Intel Xeon), summing to 50 s.", "r²SCAN single point with band energies, 3 runs (10 atoms, 4×4×4 k-mesh, bands at 22 k-points): 7 to 12 s each on 4 vCPUs (Intel Xeon), summing to 31 s.", "Together these used 5.4 vCPU-minutes."]}}